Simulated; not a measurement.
{"formula": "Sb2S3", "space_group": "Pnma", "property": "relaxed structure and ground state", "method": {"name": "PBE+D3", "program": "dft", "in_general": "The crystal is relaxed with density functional theory in a plane-wave PAW code, using PBE+D3, with spin. That is PBE, a GGA functional, with the D3(BJ) correction for dispersion forces. DFT starts from a learned potential's guess (PET-MAD or PET-OMat) where that lies near the starting structure, and from the starting structure too where the guess goes far. A few collinear magnetic orders are tried wherever a moment survives, and the relaxation keeps the starting symmetry unless such an order lowers it. All this is at 0 K, for perfectly ordered crystals, without zero-point energy, spin–orbit coupling or a Hubbard U."}, "structure": {"cell": {"a": 11.161, "b": 3.845, "c": 10.944}, "sites": [["Sb", "4c", 0.021, 0.25, 0.1737], ["Sb", "4c", 0.3456, 0.25, 0.9655], ["S", "4c", 0.0506, 0.25, 0.6266], ["S", "4c", 0.2112, 0.25, 0.3063], ["S", "4c", 0.3755, 0.25, 0.5586]], "relaxed_in": "PBE+D3", "starting_structure": "a measured one from the Crystallography Open Database", "before_relaxation": {"space_group": "Pnma", "cell": {"a": 11.314, "b": 3.837, "c": 11.234}, "sites": [["Sb", "4c", 0.0294, 0.25, 0.174], ["Sb", "4c", 0.3506, 0.25, 0.964], ["S", "4c", 0.0498, 0.25, 0.623], ["S", "4c", 0.2078, 0.25, 0.3081], ["S", "4c", 0.3751, 0.25, 0.5612]]}}, "values": {"volume_Å3_per_atom": 23.48, "density_g_per_cm3": 4.8, "formation_energy_eV_per_atom": -0.322, "band_gap_eV": 1.21, "least_direct_gap_eV": 1.21, "magnetic_order": "none"}, "measured": ["Measured at 293 K: a = 11.314 Å, b = 3.837 Å and c = 11.234 Å (Kyono et al., Physics and Chemistry of Minerals, 2002; COD 9007051). The relaxed volume is 3.7% smaller. In the measured cell, the relaxed fractional coordinates put every atom within 0.10 Å of its measured place."], "notes_on_the_results": {"notes": ["Relaxed Sb₂S₃: space group Pnma, 20 atoms in the primitive cell, 23.48 Å³ per atom, 4.80 g/cm³", "Neighbours: Sb1 has 6 S (3 at 2.57 and 3 at 3.02 Å) [1 more S at 3.46 Å]. Sb2 has 7 S (5 at 2.50 to 2.85 and 2 at 3.29 Å). S1 has 5 Sb (1 at 2.50, 2 at 2.85 and 2 at 3.02 Å). S2 has 3 Sb (1 at 2.57 and 2 at 2.67 Å). S3 has 5 Sb (2 at 2.57, 1 at 3.02 and 2 at 3.29 Å, the nearest two 97° apart). The shortest Sb–Sb distance is 3.85 Å.", "The strongest bonds, judged by their lengths, form chains, and the shortest contact between those is Sb–S at 3.02 Å.", "Formation energy: −0.322 eV per atom, from rhombohedral Sb (space group R-3m) and orthorhombic S₈ (space group Fddd).", "Magnetism: no moments survive from a start with parallel spins.", "Band gap (PBE+D3): 1.21 eV, direct, at Γ."]}, "run_times": {"this_calculation": ["PBE+D3 single point (20 atoms, 20 k-points, spin-polarised): 27 s on 4 vCPUs (Intel Xeon).", "PBE+D3 relaxation, 2 runs (20 atoms, 20 k-points): 14 s (2 steps) and 2.2 min (13 steps) on 4 vCPUs (Intel Xeon).", "PBE+D3 relaxation (20 atoms, 90 k-points, 4 steps): 57 s on 16 vCPUs (Intel Xeon).", "PBE+D3 single point with band energies (20 atoms, 20 k-points, bands at 58 k-points): 27 s on 16 vCPUs (Intel Xeon).", "PBE+D3 single point with band energies, 2 runs (20 atoms, 20 k-points): 20 s (bands at 25 k-points) and 27 s (bands at 32 k-points) on 4 vCPUs (Intel Xeon).", "s-dftd3, D3 dispersion energies at several volumes (20 atoms): 1 s on 4 vCPUs (AMD EPYC).", "Together these used 37 vCPU-minutes."]}}